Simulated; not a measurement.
{"film": "amorphous In–Ga–Zn oxide (In:Ga:Zn = 2:3:1)", "defect": "one H in an oxygen vacancy", "series": "Single H atoms in oxygen vacancies in amorphous In–Ga–Zn oxide (In:Ga:Zn = 2:3:1), from site to site", "method": "Plane-wave PAW DFT in our DFT code, at the one k-point (¼, ¼, ¼) and at the film's own fixed lattice. r²SCAN found the structures, with the middle of a smooth cutoff at 330 eV in the searches and then at 540 eV. HSE06, DD-PBE0 and HISS are single points at those structures, at 510 eV. DD-PBE0 has 1/ε∞ = 0.282 of exact exchange, by the film's calculated ε∞, and HISS is a double range-separated hybrid. An even number of electrons was relaxed without spin, and then tested for a lower magnetic state in r²SCAN, but in the hybrids only at saddles with a narrow gap. \"HSE06, relaxed\" is no single point, but has each structure converged again in HSE06. At each charge DFT relaxed starting structures about the site, and for a full shell that stayed there a learned potential proposed more. The lowest form at the site was taken, which needn't be the lowest in the cell. Where hops were searched, it then settled, step by step, into any lower minimum that it reaches with its electrons kept, either over less than 0.2 eV or, if that minimum is no hop away, by a way no higher than its lowest hop. Values are for the settled form unless they say otherwise. Only forms with the H on metal were searched, and a hydroxyl beside trapped electrons may lie lower. Further electrons count as the defect's if a metal within 4.2 Å of the H has a good share of them, so their trap may be a new bond beside it. Some starts at −1 moved metals or an O by 1 to 3 Å to make room for one, and how fast such a form arises is unknown. The learned potential followed up only the first round of those starts, and only where that gave a new or lower form. A formation energy has the Fermi level at the conduction edge, counts O from ½O₂ and H from ½H₂ at rest, and has Kumagai and Oba's correction for a charge's images. A level (q/q′) is the Fermi level at which those charges tie. Levels are counted from the same method's conduction edge in the perfect cell, with its atoms at rest, so a negative one is in the gap and a positive one in the band. That edge is at Γ, from a 2×2×2 mesh. Electrons that spread over more than a quarter of the atoms are the band's, and give no value. Atoms' shares and charges, lengths and harmonic wavenumbers are r²SCAN's. A free energy adds the ideal gas and three modes for each atom that comes or goes, and no other change in the film's vibrations or edges. To see whether the glass itself had relaxed, each full shell's form was undone, with any missing O put back in the best of up to 25 holes. A form one hop away wasn't, and may include such a gain. It's the end of one of the lowest few hops, and others may end lower. In, Ga and Zn count as bonded to O within 2.65, 2.35 and 2.5 Å, and to H within 2.45, 2.2 and 2.25. A bond to O is broken or made if it passes that by 0.15 Å on both sides. Coordinates are in Å from the O, the vacant site, the H or the middle of two H.", "film's_making": "The film is modelled by 8 cubic, periodic and stoichiometric cells of 174 atoms, with no surface and no hydrogen of their own. A learned potential cooled each from a melt, at 10 K/ps from 1,900 to 700 K, at no pressure. r²SCAN relaxed the cells to zero pressure, though a cube keeps a shear stress of about 1 GPa, and aged them: it put a vacancy (neutral, and +2) or a proton at each O, or a hydride beside each metal atom, relaxed, undid that and relaxed again, and kept any form that was over 0.04 eV lower with no O–O or metal–metal bond. A wider search can still find lower ones. A sputtered or ALD film isn't made so, and its structure may differ.", "known_errors": "At 34 sites r²SCAN's search was repeated with twice the effort and another seed. Of their 60 forms, 49 kept their energy within 0.05 eV. Seven came out lower, by up to 0.4 eV (about 30% of r²SCAN's gap), and four higher, by up to 0.75. Forms in five compositions were relaxed again in cells eight times as large, in r²SCAN at the lower cutoff and with no new search. Some bare vacancies then gave their electrons to the band, and fell by 0.4 to 1.5 eV (30% of r²SCAN's gap or more), so the small cell can hold forms that a film wouldn't. They were all three neutral ones whose filled level lay within 0.3 eV of the conduction edge, three of 13 from there to 0.7, and seven of nine at +1 within 0.6, but none of 13 deeper forms. With electrons kept at the defect, 39 levels moved by 0.05 eV (root mean square; 4% of that gap), and 81 formation energies by 0.06, but 20 others, in which more than five atoms move over 0.5 Å, by 0.18 (15%). At the same structures, 16 r²SCAN levels differed in VASP by 0.04 eV, and 40 formation energies by 0.07 (root mean squares; 3 and 5% of the gap). From each method's conduction edge, 29 levels lay on average 0.57 eV higher in r²SCAN than in the RPA with G₀W₀'s edge, and 0.40 higher in HSE06 (19 and 14% of G₀W₀'s gap). DD-PBE0's and HISS's differed from the RPA's by 2 and 5% of it (root mean squares), though their gaps are 17% wider. Those tests were made before starts that rearrange the film were added at −1. With about twice the starts, that form's energy then stayed within 0.05 eV at 11 of 16 sites, fell at two, by up to 0.7 eV (about half of r²SCAN's gap), and rose at three, by up to 0.5. In cells eight times as large, 20 forms with two electrons trapped beside one H were relaxed again too. Five of the nine whose filled level lay over r²SCAN's conduction edge or within 0.3 eV of it gave them to the band, but none of 11 deeper ones. With their electrons kept, their levels moved by 0.05 eV (root mean square; 3% of r²SCAN's gap). ", "lab_check": "We found no measured thermodynamic level or formation energy of this defect in an amorphous film, so those and their trends with composition are unchecked. In crystalline ZnO, r²SCAN makes H on an O site a shallow donor, as is observed. Five of hydrogen's harmonic wavenumbers in crystalline ZnO and In₂O₃ were 5.3% from measured ones in r²SCAN (root mean square, with the stretches' anharmonicity taken out), which just misses our bar of 5%. This defect's two were 8% low and 5% high. HSE06's gap of amorphous InGaZnO₄ is 21% under measured ones, and DD-PBE0's and HISS's are 8 to 9% over.", "cell": {"atoms": "In24 Ga36 Zn12 O102", "side_Å": 12.95, "film's_density_g/cm³": 5.81}, "site": "cell 5, site 122 (InGa2), an O that was chosen at random, apart from its cell's others", "that_O_in_the_perfect_film": {"its_metals_(and_how_many_O_each_has)": "Ga at 1.86 Å (4 O), Ga at 1.87 Å (4 O), In at 2.30 Å (6 O)", "Bader_charge_e": -1.32, "electron's_potential_energy_over_the_mean_at_O_eV": -0.19, "atoms_within_3.5_Å_xyz": "O 0.00 0.00 0.00; Ga 1.50 -0.32 -1.06; Ga 0.73 0.10 1.72; In -2.28 0.18 -0.25; O -0.18 -1.22 2.65; O 2.30 1.79 -0.32; O 1.29 -2.21 -1.43; O -2.13 0.96 1.83; O 2.49 -0.37 1.59; O 0.67 1.87 2.33; O -1.90 2.35 -0.50; O 1.51 0.54 -2.69; O -2.59 -1.66 0.85; In -1.08 2.76 1.39"}, "cell's_gap_eV": {"r²SCAN": 1.56, "HSE06": 2.67, "DD-PBE0": 3.69, "HISS": 3.62, "HSE06, relaxed": 2.74}, "calculated_static_permittivity_in_the_correction": 12.9, "charges": [{"charge": "+1", "starting_structures": "25", "hydrogen_is": "H on metal", "hydrogen": [{"nearest_O_Å": 2.536, "its_metals": "Ga at 1.63 Å (4 O)", "Bader_charge_e": -0.46}], "from_the_chosen_site_Å": 0.43, "film's_change": {"furthest_move": "Ga by 1.14 Å", "move_over_0.5_Å": "2 Ga and 2 O", "bonds_broken": "2 In–O and 2 Ga–O", "bonds_made": "2 Ga–O and 1 Zn–O"}, "atoms_within_3.5_Å_xyz": "H 0.00 0.00 0.00; Ga 1.39 -0.49 -0.68; In -2.51 -0.20 0.00; O 0.66 -2.37 -0.63; O 2.30 1.34 -0.11; O -1.96 1.92 -0.24; O 1.54 0.12 -2.45; O -0.12 -1.68 2.42; Ga 1.07 -0.37 2.76; O -2.14 0.50 2.04; In -1.07 2.28 1.66; O 0.69 1.47 2.67; O 2.51 -0.81 1.76; Ga 0.44 -2.96 1.18; In -0.92 2.78 -1.84; O 3.15 -1.26 -0.76; O -2.60 -2.10 1.01", "H's_wavenumbers_cm⁻¹": [1590, 800, 578], "formation_energy_eV": {"r²SCAN": 3.44, "HSE06": 3.48, "DD-PBE0": 3.93, "HISS": 4.08, "HSE06, relaxed": 3.51}, "of_which_the_images'_correction_in_r²SCAN_eV": 0.08, "to_add_for_a_free_energy_eV": {"for its H, against 0.05 bar of H₂": {"100 °C": 0.3}, "note": "Those two gases can't be in equilibrium together. In H₂, water sets a far lower potential for O, which wasn't calculated."}}, {"charge": "0", "starting_structures": "11, of which 6 gave electrons to the conduction band", "hydrogen_is": "H on metal", "hydrogen": [{"nearest_O_Å": 2.488, "its_metals": "Ga at 1.57 Å (3 O)", "Bader_charge_e": -0.43}], "trapped_electrons": {"of_the_highest_filled_level": "In with 4 O has 27% (and gains 0.51 e), Zn with 4 O has 13% (and gains 0.16 e)", "closest_of_those_metals": "In–Zn at 2.94 Å, against 4.28 in the perfect film"}, "from_the_chosen_site_Å": 0.88, "film's_change": {"furthest_move": "O by 3.09 Å", "move_over_0.5_Å": "14 O, 3 In, 3 Ga and 1 Zn", "bonds_broken": "8 In–O, 5 Ga–O and 3 Zn–O", "bonds_made": "4 In–O, 8 Ga–O and 1 Zn–O"}, "trapped_electrons'_Kohn–Sham_level_eV": {"r²SCAN": -0.38, "HSE06": -0.99, "DD-PBE0": -1.9, "HISS": -1.58, "HSE06, relaxed": -0.98}, "formation_energy_eV": {"r²SCAN": 4.46, "HSE06": 4.37, "DD-PBE0": 4.44, "HISS": 4.84, "HSE06, relaxed": 4.36}}, {"charge": "−1", "starting_structures": "65, of which 31 gave electrons to the conduction band, 3 trapped their charge elsewhere in the film and 2 went to another place or bonding", "hydrogen_is": "H on metal", "hydrogen": [{"nearest_O_Å": 2.497, "its_metals": "Ga at 1.58 Å (3 O)", "Bader_charge_e": -0.44}], "trapped_electrons": {"of_the_highest_filled_level": "In with 4 O has 24% (and gains 0.84 e), Zn with 4 O has 15% (and gains 0.29 e)", "closest_of_those_metals": "In–Zn at 2.66 Å, against 4.28 in the perfect film"}, "from_the_chosen_site_Å": 0.92, "film's_change": {"furthest_move": "O by 2.56 Å", "move_over_0.5_Å": "13 O, 3 In, 4 Ga and 1 Zn", "bonds_broken": "7 In–O, 4 Ga–O and 2 Zn–O", "bonds_made": "4 In–O and 7 Ga–O"}, "atoms_within_3.5_Å_xyz": "H 0.00 0.00 0.00; Ga 0.45 -0.55 1.41; O -2.06 1.27 -0.62; In -1.15 1.86 1.21; O 0.52 1.08 2.33; O 2.20 -1.18 0.95; O 0.22 -2.59 -0.70; O -2.10 0.04 1.74; Ga 1.87 -1.69 -1.08; O 1.49 -0.28 -2.32; In -0.66 1.95 -2.10; O -0.19 -2.09 2.18; O 0.08 3.07 -0.22; In -3.10 -0.63 -0.10; O 2.86 1.47 -0.48", "H's_wavenumbers_cm⁻¹": [1844, 853, 652], "trapped_electrons'_Kohn–Sham_level_eV": {"r²SCAN": -0.21, "HSE06": -0.79, "DD-PBE0": -1.67, "HISS": -1.28, "HSE06, relaxed": -0.88}, "formation_energy_eV": {"r²SCAN": 4.51, "HSE06": 4.15, "DD-PBE0": 3.8, "HISS": 4.3, "HSE06, relaxed": 4.1}, "of_which_the_images'_correction_in_r²SCAN_eV": 0.11, "to_add_for_a_free_energy_eV": {"note": "Those two gases can't be in equilibrium together. In H₂, water sets a far lower potential for O, which wasn't calculated."}}], "level_(+1/−1)_from_the_conduction_edge_eV": {"r²SCAN": 0.53, "HSE06": 0.33, "DD-PBE0": -0.07, "HISS": 0.11, "HSE06, relaxed": 0.3}, "stable_charge_at_the_conduction_edge,_before_any_hop": {"r²SCAN": "+1", "HSE06": "+1", "DD-PBE0": "−1", "HISS": "+1", "HSE06, relaxed": "+1"}, "those_methods_agree_on_it": false, "formation_energy_of_this_site's_vacancy_with_no_H,_before_any_settling_elsewhere,_by_charge_eV": {"+2": {"r²SCAN": 3.84, "HSE06": 4.03, "DD-PBE0": 4.93, "HISS": 5.08, "HSE06, relaxed": 4.09}, "0": {"r²SCAN": 4.06, "HSE06": 3.84, "DD-PBE0": 3.89, "HISS": 4.12, "HSE06, relaxed": 3.84}}, "energy_of_filling_it_from_H₂,_for_each_H,_with_electrons_at_the_conduction_edge_eV": {"from charge 0 to +1": {"r²SCAN": -0.62, "HSE06": -0.36, "DD-PBE0": 0.05, "HISS": -0.04, "HSE06, relaxed": -0.33}, "from charge +2 to +1": {"r²SCAN": -0.4, "HSE06": -0.55, "DD-PBE0": -0.99, "HISS": -0.99, "HSE06, relaxed": -0.58}}, "notes": ["At charge +1, the film doesn't go back once the defect is undone, but in r²SCAN stays 0.38 eV over where it began.", "At charge 0, in r²SCAN, the highest filled level lies over the conduction edge or within 0.6 eV of it, so in a larger cell the band may take its electrons.", "At charge −1, in r²SCAN, the highest filled level lies over the conduction edge or within 0.3 eV of it, so in a larger cell the band may take its electrons."], "note_on_the_runs": "A run of rough relaxations has up to four, with the time of all and the steps of the longest.", "run_times": ["rough r²SCAN relaxations of a search, in our DFT code, 52 runs (174 atoms): 76 to 2,143 s each on 4 vCPUs (AMD EPYC, Intel Xeon).", "relaxations with a learned potential, and not DFT, 2 runs (174 atoms): 5 to 8 s each on one shared H100.", "r²SCAN relaxation and single point, in our DFT code, 6 runs (174 atoms): 276 to 662 s each on 8 vCPUs (AMD EPYC, Intel Xeon).", "single points in HSE06, DD-PBE0, HISS, with the search for lower states, in our DFT code, 3 runs (174 atoms): 43 to 153 s each on one H100.", "HSE06 relaxation and single point, in our DFT code, 3 runs (174 atoms): 23 to 60 s each on one H100.", "r²SCAN force constants by finite differences, in our DFT code, 3 runs (174 atoms): 219 to 710 s each on 8 vCPUs (AMD EPYC, Intel Xeon).", "the molecule O₂ in each method, in our DFT code (2 atoms): 42 s on one H200.", "the molecule H₂ in each method, in our DFT code (2 atoms): 59 s on one H200.", "single points in HSE06, DD-PBE0, HISS, with the search for lower states, in our DFT code (174 atoms): 2,368 s on 16 vCPUs (Intel Xeon).", "HSE06 relaxation and single point, in our DFT code (174 atoms): 868 s on 16 vCPUs (Intel Xeon).", "single points in r²SCAN, HSE06, DD-PBE0, HISS, with the search for lower states, in our DFT code (174 atoms): 2,927 s on 32 vCPUs (AMD EPYC).", "single points in HSE06, with the search for lower states, in our DFT code (174 atoms): 46 s on one H100."]}